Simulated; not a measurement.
{"formula": "BaYb(CN2)Cl2", "space_group": "Cm", "property": "refractive index and optical absorption", "method": {"name": "r²SCAN by independent particles, moved to HSE06's gap, without excitons, local fields, phonons or spin–orbit coupling", "program": "dft", "known_error": "We have no test on compounds of ytterbium, and in our tests on 54 other crystals with direct gaps over 1.2 eV, it missed the refractive index measured below the gap by 3% on average."}, "notes": ["The onsets share the error of HSE06's gap. In our tests on two compounds of divalent ytterbium, HSE06's gap without spin–orbit coupling was 0.3 and 0.85 eV narrower than the measured one.", "HSE06 puts ytterbium's filled 4f levels too high, so a gap that starts from them is too narrow, and far too narrow with the coupling.", "Coordinates of k are in the reciprocal axes of the conventional cell.", "The remaining notes are on the crystal's structure and ground state.", "r²SCAN binds trivalent Yb too weakly, by about 0.6 eV for each Yb atom beyond its usual error, and divalent YbCl₂ by 0.4, in our tests against measurement.", "r²SCAN puts ytterbium's filled 4f states too high, so the real gap may be much wider than r²SCAN's.", "With spin–orbit coupling a gap in r²SCAN is usually too narrow, so it needn't be nearer the real one than the gap without."], "caution": "Some of these results are doubtful; see the notes after them.", "values": {"refractive_index_at_long_wavelengths": 1.85, "electronic_permittivity": 3.43, "refractive_index_at_589_nm": 1.92, "refractive_index_at_589_nm_by_polarisation": {"along b": 1.83, "at 28° from c": 1.86, "at 20° from a": 2.06}, "birefringence_at_long_wavelengths": 0.21, "birefringence_at_589_nm": 0.224, "abbe_number": 12, "onset_of_direct_absorption_at_1_per_μm_eV": 2.93, "onset_above_band_gap_eV": 0.15, "onset_of_direct_absorption_at_10_per_μm_eV": 3.2, "direct_absorption_at_589_nm_per_μm": 0, "efficiency_of_an_ideal_solar_cell_0.5_μm_thick_by_direct_absorption_percent": 5.3}, "structure": {"cell": {"a": 9.657, "b": 4.237, "c": 7.375, "beta": 97.91}, "sites": [["Ba", "2a", 0, 0, 0], ["Yb", "2a", 0.3644, 0, 0.5432], ["C", "2a", 0.677, 0, 0.7411], ["N", "2a", 0.5612, 0, 0.7926], ["N", "2a", 0.7928, 0, 0.6886], ["Cl", "2a", 0.0511, 0, 0.4354], ["Cl", "2a", 0.3118, 0, 0.1528]], "relaxed_in": "r²SCAN", "starting_structure": "a calculated one from the Open Quantum Materials Database"}, "ground_state": {"method": "r²SCAN", "program": "dft", "energy_above_hull_meV_per_atom": 84, "magnetic_order": "none"}, "notes_on_the_results": {"notes": ["The shift to HSE06's gap, of 2.04 eV, is probably set by d or f levels. It would then be false for the other transitions, and this spectrum far from the real one.", "Every transition is moved up by 2.04 eV, which makes the least direct gap 2.84 eV, as in HSE06. The band gap in HSE06 is 2.77 eV, and without phonons nothing is absorbed between the two.", "The transition across r²SCAN's least direct gap, at the zone-boundary point k = (1, 0, 0), is forbidden or nearly so: its Kane energy 2|p|²/m is under 0.01 eV. No transition at that point up to 3.0 eV higher has a mean Kane energy of 1 eV.", "The polarisations' onsets lie close together: their spread, from where one reaches 1 per μm to where all do, is 0.06 eV.", "Up to 10 eV, the mean ε₂, smoothed by 0.1 eV, has 5 peaks, of which the lowest in energy and the most prominent are 1.9 at 3.3 eV, 1.6 at 3.9 eV, 1.9 at 7.3 eV and 2.7 at 7.9 eV.", "Sunlight (AM1.5G) offers 3.3 mA/cm² above the band gap of 2.77 eV, of which a film 500 nm thick on a mirror, with no reflection at its front, absorbs 2.3 by direct transitions. With only the radiative loss of a perfect absorber with that gap, a film's efficiency would be 5.3%. That is as uncertain as the absorption near the edge.", "The shift exceeds the gap that it corrects, so the strength of the absorption near the edge is uncertain. Local fields, which are strong in a molecule or a molecular ion, would lower the index most along its bonds, and can halve the birefringence. r²SCAN misplaces the f levels of Yb, so the transitions from or to them are unreliable.", "Spin–orbit coupling, which is left out, narrows the least direct gap by 0.62 eV, and may move the onsets by as much. The Abbe number would be lower, with the edge so near to blue light. A solar cell's efficiency could be far from this one."]}, "run_times": {"this_property": ["HSE06 single point with band energies (7 atoms, 108 k-points, bands at 7 k-points): 3.6 min on 16 vCPUs (Intel Xeon).", "r²SCAN single point with independent-particle optics (7 atoms, 240 k-points, 70 bands, k·p interpolation between the k-points): 1.8 min on 4 vCPUs (Intel Xeon).", "r²SCAN single point with independent-particle optics (7 atoms, 240 k-points, 1 k-point for the optics, 21 empty bands): 60 s on 4 vCPUs (Intel Xeon).", "Together these used 69 vCPU-minutes."]}}